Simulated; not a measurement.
{"formula": "CsNb6S8", "space_group": "P-3", "property": "electric field gradients and quadrupole couplings", "method": {"name": "r²SCAN", "program": "dft", "known_error": "In our tests on 74 crystals, 83 quadrupole couplings of various elements lay typically 10% from the measured ones, and within 25% four times in five, though small ones can be far off."}, "notes": ["The gradients are for atoms at rest. Vzz is the tensor's principal value of largest size. A coupling is the size of eQVzz/h, for the isotope's tabulated quadrupole moment Q (Stone, IAEA, INDC(NDS)-0833, 2021). A site's number counts its element's sites in the structure's order."], "caution": "Some of these results are doubtful; see the notes after them.", "structure": {"cell": {"a": 9.819, "c": 3.396}, "sites": [["Cs", "1a", 0, 0, 0], ["Nb", "6g", 0.1084, 0.4857, 0.2489], ["S", "2d", "1/3", "2/3", 0.7493], ["S", "6g", 0.0606, 0.7088, 0.2534]], "relaxed_in": "r²SCAN", "starting_structure": "a calculated one from the Materials Project"}, "values": {"sites": {"Cs": {"Vzz_1e21_V_per_m2": 15.7, "asymmetry": 0.0, "isotope": "133Cs", "quadrupole_coupling_size_MHz": 1.3, "highest_NQR_line_MHz": 0.279}, "Nb": {"Vzz_1e21_V_per_m2": -3.89, "asymmetry": 0.6, "Vzz_axis": "at right angles to c (towards a neighbouring S)", "isotope": "93Nb", "quadrupole_coupling_size_MHz": 30.1, "highest_NQR_line_MHz": 4.87}, "S1": {"Vzz_1e21_V_per_m2": 1.76, "asymmetry": 0.0, "isotope": "33S", "quadrupole_coupling_size_MHz": 2.95, "highest_NQR_line_MHz": 1.48}, "S2": {"Vzz_1e21_V_per_m2": 1.89, "asymmetry": 0.34, "isotope": "33S", "quadrupole_coupling_size_MHz": 3.18, "highest_NQR_line_MHz": 1.62}}}, "ground_state": {"method": "r²SCAN", "program": "dft", "energy_above_hull_meV_per_atom": 0, "magnetic_order": "none"}, "notes_on_the_results": {"notes": ["By Löwdin's projections, Nb's d orbitals hold 4.23 electrons, and dxy + dx²−y² − (dxz + dyz)/2 − dz² is −0.18, with z along the axis of Vzz. These counts move charge from anions to cations, so they compare only between sites with like neighbours, and to about 0.03 electron. A positive imbalance makes Vzz more positive, but uneven p orbitals, which aren't counted, often outweigh it.", "At Cs, S1 and S2, a coarser mesh of k-points may change the gradient by up to a quarter, or by 0.04 × 10²¹ V/m² where it is small."]}, "run_times": {"this_property": ["r²SCAN single point with electric field gradients, 2 runs (15 atoms): 14 s (375 k-points) and 21 s (768 k-points) on 16 vCPUs (Intel Xeon).", "r²SCAN single point (15 atoms, 375 k-points): 18 s on 16 vCPUs (Intel Xeon).", "Together these used 14 vCPU-minutes."]}}